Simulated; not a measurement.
{"material": "amorphous SiO₂/largely crystalline HfO₂ with an oxide layer of 50% Gd and 50% Ge", "family": "dipole layers between amorphous silica and largely crystalline hafnia", "design": {"dopant": "Ge", "codopant": "Gd", "share": 50}, "added_cations_1e14_per_cm2": {"Gd": 3.63, "Ge": 3.63}, "method": "Learned potentials made this structure. NEP89 quenched the two films, and PET-MAD relaxed them, and then, with every mass set to 25 u, melted the middle of the stack at 5000 K, held it at 3200 K for 4.5 ps, cooled it to 1400 K in 9 ps and then to 100 K, and relaxed it. r²SCAN in VASP at 420 eV (PAW, Γ point, dipole correction) then relaxed it for up to 12 steps, towards 0.12 eV/Å. Atoms tagged 0 stayed where the potentials put them, and those tagged 2 moved as one body. A threshold shift is the vacuum step of a blank, which is the same stack with a layer of HfO₂, less this stack's. The learned potential is poor for open 4f shells, so it melted Y in place of Gd, and only the DFT relaxation tells the two apart. There Gd is trivalent, with its 4f electrons held in the core, so their levels are left out of the gap. Our DFT code has no PAW file of Eu, Gd or Yb with 4f in the core, so VASP calculated these cells. The undoped ones are our DFT code's.", "check_against_measurements": "This method missed its check: for six elements, differences between mean shifts were 0.32 V off, where 0.25 was allowed and predicting no change gives 0.44. That supports a large change's direction, and not its size. The other quantities are unchecked. Measured with Gd alone, in other stacks: about −0.35 V from a cap of unknown dose, though +0.11 V without the gate's silicon overlayer (Caraveo-Frescas et al., Applied Physics Letters, 2012). No measured shift was compared for Ge.", "limits": "There is no silicon channel, gate metal or fixed charge, and the layer was put at the interface by hand. The potentials have no explicit long-range electrostatics. PET-MAD's energies favour large dipoles more than r²SCAN's do, so it probably exaggerates differences between layers. The slab's free faces can set its gap. The melt's height is fixed by an assumed volume for each oxide, which the added thickness mostly repeats.", "note": "This is one small glass. Its step scatters from glass to glass by 0.6 to 1.2 V, depending on the layer, so only the mean of many is a prediction. A state's shares are of its weight inside VASP's PAW spheres, and another division would give other shares.", "zero_of_the_shifts": "The blank only adds HfO₂ to HfO₂, which should shift nothing, yet its vacuum step lies 0.26 ± 0.05 V from that of the stack with no layer, for an unknown cause. So the zero of these shifts is unsure by about that much, and those from the blank were mostly more negative than the measured ones.", "threshold_shift_of_all_cells_V": {"mean": -0.28, "standard_error": 0.069, "cells": 125, "mean_from_the_stack_with_no_layer": -0.024}, "r2SCAN": {"vacuum_step_hafnia_less_silica_eV": -1.813, "slab_gap_eV": 3.938, "highest_filled_state_shares": {"Si": 0.0, "O": 0.94, "Hf": 0.01, "Gd": 0.01, "Ge": 0.04}, "lowest_empty_state_shares": {"Si": 0.01, "O": 0.43, "Hf": 0.2, "Gd": 0.09, "Ge": 0.27}, "threshold_shift_V": 0.285, "largest_force_left_eV_per_angstrom": 0.092, "dopants": {"Gd": {"effective_coordination_number": 4.62, "oxygen_bond_angstrom": 2.255, "share_of_its_oxygens_on_Si": 0.63, "share_of_its_oxygens_on_Hf": 0.47}, "Ge": {"effective_coordination_number": 4.11, "oxygen_bond_angstrom": 1.776, "share_of_its_oxygens_on_Si": 0.33, "share_of_its_oxygens_on_Hf": 0.6}}, "Si_O_Si_bridges": 39, "oxygens_on_one_Si": 18, "O_O_bonds": 0}, "structure_from_the_learned_potentials": {"cell_angstrom": [10.5, 10.5, 29.0], "elements": "Si O O O O O O O O O Si O Si O O Si Si Si O O O O Si O O O O O Si O O Si O O O Si Si O O O O O O O O Si O Si O O Si Si Si O Si Si Si Si O O Si O O Si O O O Si O O Si O O O Hf Hf Hf O O Hf Hf O O O O Hf O O O Hf O O Hf O O O Hf O O Hf Hf Hf O Hf O O O O Hf O Hf O O O Hf Hf O O O O Hf O Hf O Hf O O O O Hf O O O O O O O Hf O O O O Hf Hf Gd Gd Gd O O O Ge O O Gd O O O O O Ge O Ge Ge O O O", "tags": "1011111110001011000010010010010011111100010010001011111110001100110001112112111111112222111212121212212112212222211121222121221212221121112112221111111111111111111111", "positions_angstrom": [[0.157, 9.982, 13.728], [1.604, 3.578, 8.462], [8.71, 1.709, 9.586], [2.99, 3.423, 10.616], [6.541, 5.306, 12.515], [8.181, 9.677, 9.711], [1.56, 9.954, 14.444], [4.811, 5.486, 10.577], [5.542, 9.45, 10.372], [5.848, 6.997, 8.825], [1.526, 3.075, 6.929], [8.261, 9.441, 5.198], [7.77, 2.195, 10.851], [1.726, 1.472, 6.864], [0.554, 3.652, 12.892], [8.633, 10.486, 15.988], [8.939, 3.014, 5.844], [4.393, 4.19, 6.871], [9.164, 0.213, 7.321], [5.529, 4.785, 5.813], [4.361, 1.255, 10.438], [5.599, 0.946, 6.027], [9.341, 0.075, 5.704], [8.798, 2.649, 12.022], [7.541, 5.536, 7.382], [2.897, 3.779, 6.266], [1.272, 4.655, 15.567], [0.413, 10.182, 5.442], [8.28, 0.438, 8.642], [9.388, 0.642, 17.276], [4.138, 5.215, 8.104], [7.196, 8.347, 5.83], [10.253, 8.371, 13.366], [3.237, 7.405, 9.029], [0.084, 0.411, 12.396], [0.303, 5.138, 12.106], [2.104, 8.634, 9.043], [4.918, 3.288, 12.19], [1.435, 9.415, 7.682], [3.192, 10.084, 5.794], [8.231, 4.339, 5.141], [6.808, 3.468, 10.526], [5.116, 2.912, 7.567], [6.744, 0.899, 8.356], [8.382, 6.748, 9.53], [7.1, 5.345, 5.823], [7.702, 2.66, 6.868], [7.386, 6.855, 8.326], [2.864, 9.766, 9.937], [7.171, 6.848, 5.143], [1.52, 3.537, 10.031], [4.456, 6.318, 9.202], [3.766, 2.332, 11.527], [7.053, 0.818, 11.408], [4.349, 10.32, 9.663], [5.774, 4.442, 11.41], [7.014, 9.757, 10.953], [1.708, 10.411, 6.425], [7.702, 8.119, 7.36], [9.097, 1.572, 5.052], [10.099, 4.711, 15.553], [8.793, 8.882, 16.516], [4.488, 10.1, 8.023], [6.295, 1.896, 7.165], [0.835, 8.098, 9.809], [0.7, 2.219, 10.498], [5.653, 8.899, 5.848], [4.717, 10.113, 6.413], [10.487, 3.394, 6.355], [2.892, 1.871, 12.796], [0.428, 7.03, 14.118], [0.821, 4.896, 10.597], [4.672, 5.964, 23.947], [8.759, 5.692, 19.922], [2.669, 6.142, 16.238], [6.11, 9.467, 22.421], [2.361, 10.389, 16.219], [3.613, 0.545, 17.85], [0.871, 3.94, 18.926], [7.724, 1.158, 19.789], [2.101, 7.688, 19.69], [7.573, 8.614, 11.961], [8.754, 9.836, 19.81], [1.24, 6.15, 13.005], [2.23, 5.966, 23.896], [0.86, 2.466, 22.415], [9.922, 9.466, 23.947], [4.996, 0.717, 22.129], [5.844, 8.993, 17.265], [5.444, 0.613, 16.823], [6.258, 6.091, 20.286], [10.244, 7.716, 22.133], [5.13, 7.585, 19.22], [4.997, 7.715, 22.134], [6.539, 7.523, 15.279], [10.246, 4.217, 22.131], [10.403, 9.797, 18.605], [2.23, 2.466, 23.889], [7.129, 0.365, 15.711], [8.776, 4.214, 23.524], [6.113, 2.466, 22.426], [10.385, 5.734, 18.746], [9.922, 5.965, 23.947], [7.221, 4.293, 19.627], [1.144, 5.967, 20.411], [4.996, 4.214, 22.133], [2.271, 0.713, 21.934], [9.414, 5.978, 12.006], [0.861, 5.967, 22.421], [2.23, 9.469, 23.894], [3.524, 4.213, 23.521], [7.481, 2.468, 23.903], [7.524, 4.211, 21.94], [1.682, 6.529, 18.014], [2.65, 4.388, 19.732], [8.133, 7.771, 19.995], [7.523, 0.721, 21.94], [10.032, 7.779, 19.033], [7.523, 7.715, 21.939], [4.671, 9.465, 23.945], [3.524, 0.714, 23.519], [3.123, 2.475, 20.028], [6.11, 5.964, 22.423], [6.49, 0.856, 18.404], [3.525, 7.714, 23.522], [7.48, 9.469, 23.894], [7.263, 7.121, 18.225], [2.274, 4.217, 21.935], [1.164, 9.482, 20.286], [8.775, 7.715, 23.523], [9.924, 2.464, 23.944], [10.244, 0.715, 22.129], [8.662, 2.802, 19.15], [6.197, 4.249, 17.866], [4.671, 2.463, 23.948], [1.184, 7.327, 15.452], [4.763, 2.36, 16.076], [2.718, 0.583, 19.66], [7.481, 5.967, 23.896], [0.928, 1.066, 18.899], [4.053, 4.714, 15.454], [2.273, 7.715, 21.939], [0.861, 9.466, 22.419], [8.776, 0.715, 23.524], [2.686, 3.071, 14.596], [10.491, 2.575, 17.429], [9.54, 7.912, 10.728], [4.238, 9.828, 15.57], [9.49, 0.085, 14.654], [6.361, 8.921, 20.18], [4.774, 8.105, 15.83], [3.668, 8.98, 19.624], [3.68, 7.268, 14.826], [7.696, 6.755, 13.268], [9.62, 6.015, 14.584], [3.382, 4.369, 17.846], [1.728, 1.761, 16.058], [9.609, 3.214, 15.432], [9.607, 5.148, 17.044], [10.461, 2.139, 12.059], [6.363, 2.597, 20.38], [7.288, 8.075, 16.795], [4.785, 3.93, 16.888], [3.652, 6.317, 19.877], [4.296, 7.106, 17.3], [1.498, 9.221, 17.544]]}, "structure_after_r2SCAN": {"cell_angstrom": [10.5, 10.5, 29.0], "elements": "Si O O O O O O O O O Si O Si O O Si Si Si O O O O Si O O O O O Si O O Si O O O Si Si O O O O O O O O Si O Si O O Si Si Si O Si Si Si Si O O Si O O Si O O O Si O O Si O O O Hf Hf Hf O O Hf Hf O O O O Hf O O O Hf O O Hf O O O Hf O O Hf Hf Hf O Hf O O O O Hf O Hf O O O Hf Hf O O O O Hf O Hf O Hf O O O O Hf O O O O O O O Hf O O O O Hf Hf Gd Gd Gd O O O Ge O O Gd O O O O O Ge O Ge Ge O O O", "tags": "1011111110001011000010010010010011111100010010001011111110001100110001112112111111112222111212121212212112212222211121222121221212221121112112221111111111111111111111", "positions_angstrom": [[0.218, 10.075, 13.809], [1.604, 3.578, 8.462], [8.724, 1.716, 9.576], [3.001, 3.484, 10.623], [6.54, 5.354, 12.521], [8.162, 9.694, 9.729], [1.614, 10.06, 14.542], [4.82, 5.494, 10.576], [5.526, 9.498, 10.395], [5.848, 6.997, 8.825], [1.526, 3.075, 6.929], [8.261, 9.441, 5.198], [7.805, 2.231, 10.847], [1.726, 1.472, 6.864], [0.581, 3.739, 12.929], [8.691, 10.62, 16.078], [8.939, 3.014, 5.844], [4.393, 4.19, 6.871], [9.164, 0.213, 7.321], [5.529, 4.785, 5.813], [4.326, 1.289, 10.423], [5.599, 0.946, 6.027], [9.341, 0.075, 5.704], [8.834, 2.691, 12.017], [7.541, 5.536, 7.382], [2.897, 3.779, 6.266], [1.359, 4.762, 15.633], [0.413, 10.182, 5.442], [8.28, 0.438, 8.642], [9.452, 0.774, 17.366], [4.138, 5.215, 8.104], [7.196, 8.347, 5.83], [10.317, 8.474, 13.433], [3.251, 7.415, 9.032], [0.14, 0.502, 12.478], [0.345, 5.213, 12.137], [2.109, 8.633, 9.035], [4.943, 3.31, 12.186], [1.435, 9.415, 7.682], [3.192, 10.084, 5.794], [8.231, 4.339, 5.141], [6.844, 3.508, 10.53], [5.116, 2.912, 7.567], [6.744, 0.899, 8.356], [8.382, 6.75, 9.535], [7.1, 5.345, 5.823], [7.702, 2.66, 6.868], [7.386, 6.855, 8.326], [2.852, 9.775, 9.932], [7.171, 6.848, 5.143], [1.53, 3.586, 10.034], [4.456, 6.32, 9.201], [3.769, 2.375, 11.523], [7.065, 0.87, 11.415], [4.332, 10.345, 9.661], [5.797, 4.47, 11.408], [6.997, 9.805, 10.975], [1.708, 10.411, 6.425], [7.702, 8.119, 7.36], [9.097, 1.572, 5.052], [10.184, 4.82, 15.604], [8.836, 9.021, 16.624], [4.488, 10.1, 8.023], [6.295, 1.896, 7.165], [0.852, 8.071, 9.8], [0.718, 2.271, 10.527], [5.653, 8.899, 5.848], [4.717, 10.113, 6.413], [10.487, 3.394, 6.355], [2.893, 1.946, 12.806], [0.488, 7.124, 14.156], [0.832, 4.944, 10.619], [4.724, 6.096, 24.023], [8.812, 5.828, 19.99], [2.716, 6.272, 16.336], [6.163, 9.599, 22.496], [2.421, 10.495, 16.301], [3.658, 0.661, 17.932], [0.923, 4.082, 19.059], [7.767, 1.294, 19.871], [2.148, 7.817, 19.785], [7.542, 8.675, 12.006], [8.784, 9.963, 19.867], [1.284, 6.238, 13.03], [2.282, 6.098, 23.971], [0.912, 2.598, 22.491], [9.975, 9.598, 24.022], [5.048, 0.849, 22.205], [5.895, 9.14, 17.364], [5.494, 0.746, 16.918], [6.31, 6.214, 20.383], [10.297, 7.848, 22.208], [5.172, 7.709, 19.338], [5.049, 7.847, 22.209], [6.579, 7.635, 15.393], [10.298, 4.349, 22.207], [10.447, 9.919, 18.691], [2.282, 2.598, 23.964], [7.184, 0.51, 15.82], [8.829, 4.346, 23.6], [6.166, 2.598, 22.501], [10.442, 5.866, 18.832], [9.975, 6.097, 24.022], [7.292, 4.423, 19.735], [1.186, 6.107, 20.497], [5.048, 4.346, 22.208], [2.324, 0.845, 22.009], [9.449, 6.046, 12.067], [0.914, 6.099, 22.496], [2.282, 9.601, 23.969], [3.576, 4.345, 23.597], [7.533, 2.6, 23.978], [7.576, 4.343, 22.016], [1.737, 6.651, 18.108], [2.7, 4.523, 19.83], [8.196, 7.908, 20.085], [7.576, 0.853, 22.016], [10.095, 7.908, 19.127], [7.575, 7.847, 22.015], [4.723, 9.597, 24.02], [3.576, 0.846, 23.594], [3.154, 2.601, 20.103], [6.163, 6.096, 22.498], [6.527, 0.992, 18.5], [3.577, 7.846, 23.598], [7.533, 9.601, 23.969], [7.303, 7.272, 18.341], [2.326, 4.349, 22.01], [1.205, 9.602, 20.374], [8.828, 7.847, 23.598], [9.977, 2.596, 24.02], [10.297, 0.847, 22.204], [8.701, 2.936, 19.247], [6.262, 4.393, 17.984], [4.724, 2.595, 24.023], [1.24, 7.408, 15.503], [4.842, 2.5, 16.186], [2.768, 0.709, 19.739], [7.533, 6.099, 23.971], [0.98, 1.174, 19.006], [4.122, 4.87, 15.568], [2.326, 7.847, 22.014], [0.913, 9.598, 22.495], [8.829, 0.847, 23.599], [2.793, 3.176, 14.633], [10.597, 2.717, 17.491], [9.538, 7.953, 10.739], [4.3, 9.968, 15.657], [9.552, 0.176, 14.745], [6.407, 9.046, 20.286], [4.825, 8.238, 15.941], [3.708, 9.102, 19.707], [3.715, 7.41, 14.938], [7.689, 6.812, 13.33], [9.69, 6.109, 14.64], [3.447, 4.496, 17.966], [1.828, 1.87, 16.129], [9.685, 3.327, 15.47], [9.729, 5.24, 17.118], [10.506, 2.217, 12.1], [6.426, 2.727, 20.473], [7.332, 8.212, 16.898], [4.85, 4.076, 16.998], [3.692, 6.452, 19.982], [4.343, 7.248, 17.417], [1.518, 9.353, 17.607]]}, "run_times": ["melt and quench of 2 cells with the learned potential PET-MAD, 64 runs (166 atoms): 2,104 to 4,694 s each on 4 vCPUs (AMD EPYC, Intel Xeon).", "r²SCAN relaxation in VASP, 128 runs (166 atoms): 551 to 18,823 s each on 16 vCPUs (AMD EPYC, Intel Xeon).", "HSE06 single point in VASP, 4 runs (166 atoms): 1,430 to 2,333 s each on 16 vCPUs (AMD EPYC, Intel Xeon)."]}